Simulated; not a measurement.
{"formula": "K4ScNp3S8", "space_group": "R-3m", "property": "band gap", "method": {"name": "HSE06, without phonons or spin–orbit coupling", "program": "dft", "known_error": "We have no test on such magnets, and in our tests on four magnetic dioxides of actinides HSE06 missed the measured gap by 0.3 eV on average."}, "notes": ["Whether the gap is direct is left open, since the calculated cell is nearly 4 copies of a smaller one, whose bands it folds together.", "HSE06 with spin–orbit coupling isn't set up here for magnets.", "Spin–orbit coupling, which is left out, splits a partly filled f shell, and may change this gap markedly.", "The remaining notes are on the crystal's structure and ground state.", "A partly filled 5f shell has several states in r²SCAN, and a calculation can end in one that is up to 0.1 eV per atom above the lowest, with another gap and another ranking of the magnetic orders.", "The ground state's moments on neptunium are the spins alone, without the orbital moments that spin–orbit coupling brings. The real moments on neptunium, and their order, may be quite different, or they may vanish.", "r²SCAN puts the filled 5f levels of neptunium too high and the empty ones too low, so the real gap may be much wider than r²SCAN's.", "The ground state's two gaps alone don't show whether spin–orbit coupling has inverted the bands.", "r²SCAN+rVV10 can choose the wrong magnetic order, or give one to a crystal that really has none."], "caution": "The crystal's structure or ground state is in some doubt; see the notes after the results.", "structure": {"cell": {"a": 8.139, "c": 21.72}, "sites": [["K", "3a", 0, 0, 0], ["K", "9e", 0.5, 0, 0], ["Sc", "3b", 0, 0, 0.5], ["Np", "9d", 0.5, 0, 0.5], ["S", "6c", 0, 0, 0.2364], ["S", "18h", 0.1584, 0.8416, 0.5672]], "relaxed_in": "r²SCAN+rVV10", "starting_structure": "a calculated one from the Alexandria database"}, "values": {"band_gap_eV": 1.19, "gap_type": null, "least_direct_gap_eV": null, "band_gap_with_spin_orbit_eV": null}, "ground_state": {"method": "r²SCAN+rVV10", "program": "dft", "energy_above_hull_meV_per_atom": 12, "band_gap_eV": 0.35, "band_gap_with_spin_orbit_eV": 0.14, "magnetic_order": "ferromagnetic", "kind_of_order_is_decided_in_this_method": false}, "notes_on_the_results": {"notes": ["The remaining notes are on the crystal's structure and ground state.", "The magnetic order is undecided, since the lowest states are too close to rank with confidence.", "The gap depends on the order: in r²SCAN+rVV10 and on the same k-points, another state, with opposed spins and no net moment, has a gap that is 0.13 eV wider.", "A run with spin–orbit coupling can settle in several states, so it was started both afresh and from the saved density of a run without the coupling. The start from the density gives the values with the coupling, since it ended 16 meV per Np atom below the fresh start, which had a gap of 0.05 eV. These starts can't rule out a still lower state. Each run that read the density was on the DFT code, and its time includes a repeat of the run that saved it."]}, "run_times": {"this_property": ["HSE06 single point with band energies, 2 runs (16 atoms, 16 k-points, bands at 2 k-points, spin-polarised): 3.9 to 7.1 min each on 16 vCPUs (Intel Xeon).", "PBEsol+U single point, 2 runs (16 atoms, 9 k-points, spin-polarised): 16 s to 2.9 min each on 4 vCPUs (Intel Xeon).", "PBEsol+U search for the lowest filling of the orbitals (16 atoms, 9 k-points, spin-polarised, light settings): 1.9 min on 4 vCPUs (Intel Xeon).", "Together these used 3.3 vCPU-hours."]}}